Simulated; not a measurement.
{"material": "Ag(111) on C-ended WC(0001) (tungsten carbide structure)", "family": "metal films on conducting carbides and nitrides", "design": {"metal": "Ag(111)", "substrate": "WC(0001):C"}, "interface": "Ag(111) on C-ended WC(0001) (tungsten carbide structure)", "metal_structure": "fcc", "model": "A clean film on a clean face, at 0 K. It is strained to a common cell with at least six of its atoms to a layer, and never to a smaller one or a multiple of that, even where the two lattices match, so it usually meets the face at many different sites. The work of adhesion is the work to part them, or twice the metal's surface energy if that is less. The contact angle follows from it by the Young–Dupré equation.", "method": "r²SCAN+rVV10 with PAW at 450 eV, in the DFT code. The learned potential PET-MAD searched for the face's reconstruction and the film's placing, and DFT relaxed the lowest that it found, with the ceramic's lower half held and the film's outer layers rigid. There is no dipole correction. Each material's crystal and surface energy, and an insulator's band edges, were calculated once beforehand, and aren't among this design's timed runs.", "check_against_measurements": {"summary": "The work of adhesion was compared with published wetting, mostly read at second hand (Samsonov 1980, Xiao 1996, Nicholas 1998, Frage 2002, and others). Nearly all is of liquid drops, whose works were divided by 0.78, the median ratio of the liquids' measured tensions to the calculated surface energies. Only six pairs on these crystals were scored, too few for a verdict. Changes between Ag, Cu, Co and Ni on TiN were 0.89 J/m² off, against 1.68 for predicting none. The one change of substrate was 2.7 J/m² off, against a single doubtful angle for Co on ZrN, so the least change is supported only for a change of metal. On TiN and TiC, Ag, Cu, Co and Sn came out 0.5 to 1.2 J/m² too high. Pairs that reacted in the laboratory or were disputed were left out, though some are allowed here, such as Co on TiC. The angle was not scored, and the height is unchecked. Those six are all on the rock salt structure. Two that were found later, Cu on Mo₂C and Ag on Ti₂SnC, were missed by 0.1 and 0.2 J/m². The second was calculated to wet fully, so its value is just twice silver's surface energy. The other structures are unchecked, as are films of Sb, Bi and compounds.", "properties": {"work of adhesion": {"bar": "missed, with an error in a change of 1.30 J/m² where at most 0.45 was allowed, on 4 independent changes where 8 were needed", "least_change_taken_as_resolved": "1.5 J/m²"}}}, "work_of_adhesion_J_per_m2": 2.48, "work_to_part_J_per_m2": 2.53, "work_to_part_before_sides_relax_J_per_m2": 2.75, "work_to_part_by_PET_MAD_J_per_m2": 2.67, "contact_angle_degrees": 0, "metal_surface_energy_J_per_m2": 1.24, "ceramic_surface_energy_mean_of_both_faces_J_per_m2": 5.39, "first_layer_above_highest_ceramic_atom_angstrom": 1.85, "first_layer_to_nearest_ceramic_atom": {"Ag–W": {"least_angstrom": 3.0, "mean_angstrom": 3.23}, "Ag–C": {"least_angstrom": 2.15, "mean_angstrom": 2.23}}, "area_angstrom2": 51.2, "film_principal_strains": [0.0087, 0.0087], "angle_as_laid_between_film_shortest_in_plane_bond_and_face_shortest_repeat_degrees": 21.8, "k_mesh": [4, 4, 1], "structure_relaxed_by_PET_MAD": {"cell_angstrom": [[-5.813, -5.035, 0.0], [1.453, -7.552, 0.0], [0.0, 0.0, 26.872]], "elements": ["W", "W", "W", "W", "W", "W", "W", "C", "C", "C", "C", "C", "C", "C", "W", "W", "W", "W", "W", "W", "W", "C", "C", "C", "C", "C", "C", "C", "W", "W", "W", "W", "W", "W", "W", "C", "C", "C", "C", "C", "C", "C", "Ag", "Ag", "Ag", "Ag", "Ag", "Ag", "Ag", "Ag", "Ag", "Ag", "Ag", "Ag", "Ag", "Ag", "Ag", "Ag", "Ag", "Ag", "Ag", "Ag", "Ag", "Ag", "Ag", "Ag", "Ag", "Ag", "Ag", "Ag"], "positions_angstrom": [[-2.907, -10.07, 5.5], [-4.36, -7.552, 5.5], [-1.454, -7.552, 5.5], [-2.907, -5.035, 5.5], [-0.0, -5.035, 5.5], [-1.454, -2.518, 5.5], [-0.0, -0.0, 5.5], [-2.907, -8.391, 6.859], [-4.36, -5.874, 6.859], [-1.454, -5.874, 6.859], [-2.907, -3.357, 6.859], [-0.0, -3.357, 6.859], [-0.0, -8.391, 6.859], [-4.36, -10.908, 6.859], [-2.907, -10.069, 8.296], [-4.36, -7.552, 8.296], [-1.453, -7.552, 8.296], [-2.907, -5.034, 8.296], [0.0, -5.034, 8.296], [-1.453, -2.517, 8.296], [0.0, 0.0, 8.296], [-2.912, -8.389, 9.652], [-4.359, -5.877, 9.662], [-1.447, -5.867, 9.655], [-2.902, -3.356, 9.66], [0.001, -3.356, 9.674], [0.004, -8.395, 9.652], [-4.362, -10.904, 9.66], [-2.902, -10.062, 11.185], [-4.358, -7.552, 11.206], [-1.45, -7.551, 11.171], [-2.9, -5.039, 11.19], [0.002, -5.033, 11.204], [-1.451, -2.516, 11.204], [1.45, -7.552, 11.187], [-2.891, -8.393, 12.357], [-4.363, -5.867, 12.39], [-1.454, -5.882, 12.365], [-2.907, -3.364, 12.38], [0.002, -3.355, 12.431], [-0.0, -8.378, 12.357], [-4.344, -10.905, 12.385], [-5.702, -12.871, 14.425], [-2.581, -8.891, 14.417], [-5.337, -9.998, 14.208], [-2.145, -6.003, 14.401], [-3.338, -14.688, 14.227], [-0.268, -10.627, 14.244], [-3.004, -11.771, 14.165], [-3.985, -13.104, 16.626], [-0.91, -9.149, 16.705], [-3.642, -10.246, 16.621], [-6.303, -11.282, 16.688], [-3.201, -7.332, 16.691], [-4.436, -15.97, 16.58], [-1.343, -11.973, 16.62], [-2.365, -13.333, 19.019], [-5.064, -14.412, 19.019], [-1.95, -10.456, 19.019], [-4.649, -11.535, 19.019], [-1.535, -7.579, 19.019], [-4.234, -8.658, 19.019], [-1.12, -4.702, 19.019], [-5.687, -12.854, 21.372], [-2.573, -8.898, 21.372], [-5.272, -9.977, 21.372], [-2.158, -6.021, 21.372], [-3.404, -14.652, 21.372], [-0.289, -10.696, 21.372], [-2.988, -11.775, 21.372]]}, "structure_relaxed_by_DFT": {"cell_angstrom": [[-5.813, -5.035, 0.0], [1.453, -7.552, 0.0], [0.0, 0.0, 26.872]], "elements": ["W", "W", "W", "W", "W", "W", "W", "C", "C", "C", "C", "C", "C", "C", "W", "W", "W", "W", "W", "W", "W", "C", "C", "C", "C", "C", "C", "C", "W", "W", "W", "W", "W", "W", "W", "C", "C", "C", "C", "C", "C", "C", "Ag", "Ag", "Ag", "Ag", "Ag", "Ag", "Ag", "Ag", "Ag", "Ag", "Ag", "Ag", "Ag", "Ag", "Ag", "Ag", "Ag", "Ag", "Ag", "Ag", "Ag", "Ag", "Ag", "Ag", "Ag", "Ag", "Ag", "Ag"], "positions_angstrom": [[-2.907, -10.07, 5.5], [-4.36, -7.552, 5.5], [-1.454, -7.552, 5.5], [-2.907, -5.035, 5.5], [-0.0, -5.035, 5.5], [-1.454, -2.518, 5.5], [-0.0, -0.0, 5.5], [-2.907, -8.391, 6.859], [-4.36, -5.874, 6.859], [-1.454, -5.874, 6.859], [-2.907, -3.357, 6.859], [-0.0, -3.357, 6.859], [-0.0, -8.391, 6.859], [-4.36, -10.908, 6.859], [-2.907, -10.069, 8.296], [-4.36, -7.552, 8.296], [-1.453, -7.552, 8.296], [-2.907, -5.034, 8.296], [0.0, -5.034, 8.296], [-1.453, -2.517, 8.296], [0.0, 0.0, 8.296], [-2.91, -8.388, 9.662], [-4.36, -5.872, 9.668], [-1.449, -5.872, 9.663], [-2.908, -3.359, 9.667], [-0.0, -3.357, 9.67], [0.001, -8.395, 9.662], [-4.357, -10.908, 9.667], [-2.906, -10.064, 11.167], [-4.37, -7.546, 11.168], [-1.452, -7.552, 11.163], [-2.902, -5.04, 11.168], [0.01, -5.029, 11.167], [-1.455, -2.528, 11.169], [1.451, -7.552, 11.168], [-2.922, -8.37, 12.301], [-4.364, -5.865, 12.346], [-1.428, -5.869, 12.309], [-2.917, -3.364, 12.338], [-0.004, -3.355, 12.376], [-0.006, -8.408, 12.301], [-4.354, -10.905, 12.342], [-5.692, -12.798, 14.349], [-2.548, -8.967, 14.335], [-5.384, -9.989, 14.14], [-2.218, -6.0, 14.314], [-3.312, -14.742, 14.149], [-0.229, -10.574, 14.159], [-3.014, -11.781, 14.121], [-3.984, -13.113, 16.53], [-0.898, -9.146, 16.59], [-3.649, -10.248, 16.532], [-6.317, -11.271, 16.581], [-3.201, -7.346, 16.575], [-4.435, -15.969, 16.494], [-1.336, -11.968, 16.526], [-2.376, -13.329, 18.879], [-5.075, -14.408, 18.879], [-1.961, -10.452, 18.879], [-4.66, -11.531, 18.879], [-1.546, -7.576, 18.879], [-4.244, -8.654, 18.879], [-1.13, -4.699, 18.879], [-5.698, -12.85, 21.232], [-2.584, -8.894, 21.232], [-5.283, -9.973, 21.232], [-2.168, -6.017, 21.232], [-3.414, -14.648, 21.232], [-0.3, -10.692, 21.232], [-2.999, -11.771, 21.232]]}, "work_of_adhesion_is_capped": "The calculated work to part is larger than the metal's own work of cohesion, so the work of adhesion is the latter. The work to part is the interface's, and a margin of under about 0.1 J/m² doesn't settle which would break first.", "run_times": ["search of a film's placings with PET-MAD (70 atoms): 31 s on 16 vCPUs (Intel Xeon).", "r²SCAN+rVV10 relaxation of a slab, 5 runs (28 to 70 atoms): 50 to 161 s each on 16 vCPUs (AMD EPYC, Intel Xeon)."]}